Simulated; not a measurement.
{"material": "amorphous Sm₀.₆Hf₀.₄O₁.₇ on 4H-SiC", "family": "amorphous insulators on GaN and silicon carbide", "design": {"channel": "4H-SiC", "host": "Sm", "guest": "Hf", "share": 0.4, "nitrogen": 0}, "what": "one cell of amorphous Sm₀.₆Hf₀.₄O₁.₇", "formula": "Hf15Sm22O63", "method": "Quenched from the melt with the learned potential PET-MAD, which also gave the vibrations, and relaxed with its cell in r²SCAN (our DFT code). The gap with vibrations is from one snapshot, so its difference from the gap at rest is noisy. A gap is at Γ. It passes over one filled level for every 20 anions, and up to as many empty ones that are spread over fewer than ten atoms. The optical permittivity is from r²SCAN in VASP.", "check_against_measurements": {"summary": "Barriers for holes were compared with 18 photoemission values from three groups, mostly of simple oxides on GaN. A change of insulator within one group's values was 0.63 eV off, against 1.03 eV for predicting no change, but among the metal oxides alone it was hardly better than predicting no change. Barriers for electrons failed the same check (1.6 eV off, no better than no change), and oxynitrides, the interface's own dipole and the other properties are unchecked.", "properties": {"barrier for holes": {"bar": "missed, with an error in a change of 0.63 eV, where 0.5 was allowed and predicting no change gives 1.03", "least_change_taken_as_resolved": "0.65 eV"}}, "failed": {"barrier for electrons": "an error in a change of 1.63 eV, against a bar of 0.50 and 1.60 for predicting no change"}}, "known_limit": "Against 12 measured cases on GaN and SiC, ten of this method's conduction edges were within about 0.8 eV, as often high as low. MgO's was about 3 eV too low, and that of an oxide of Al and Ti 1.5 eV too high. So a change in the barrier for electrons between insulators was no better than predicting none. Where our DFT code holds a lanthanide's 4f shell in the core, it uses pslibrary's PAW files with an added f projector. That projector was set by agreement with VASP, so a repeat in VASP isn't wholly independent.", "caveats": ["The learned potential treated Sm as Y. DFT has Sm with its 4f shell in the core, so the edges leave out any 4f levels.", "By our own rule, a cell is partly crystallised if its cations' strongest Bragg peak is over half a perfect crystal's. Glassy ones have 0.15 to 0.4 of it, and some lie between.", "The hybrid's gaps of these glasses can miss those of real films by about 2 eV either way. Silica's is 9.9 eV against a measured 8.9 (Afanas'ev and Stesmans, 2000), and MgO's barriers on GaN are 2.3 eV for holes and 0.1 for electrons, against a measured 1.2 and 2.8 (Supardan and colleagues, 2019)."], "quench_ps": 13.8, "partly_crystallised": false, "density_g_cm3": 8.195, "optical_permittivity_zz": 4.11, "gap_ev": {"r2scan": 4.477, "hse06": 5.478, "dielectric_dependent_pbe0": 6.159, "dielectric_dependent_pbe0_with_vibrations": 6.022}, "cations": {"Hf": {"anions_around": 6.133, "median_bond_angstrom": 2.09}, "Sm": {"anions_around": 7.0, "median_bond_angstrom": 2.399}}, "largest_force_left_ev_angstrom": 0.03, "structure_from_learned_potential": {"lattice_angstrom": [[11.11, 0.0, 0.0], [0.0, 11.11, 0.0], [0.0, 0.0, 11.11]], "sites_fractional": [["Hf", 0.0493, 0.644, 0.3464], ["Hf", 0.2369, 0.7406, 0.1464], ["Hf", 0.0488, 0.2565, 0.918], ["Sm", 0.8599, 0.7456, 0.0763], ["Sm", 0.0681, 0.8117, 0.6771], ["O", 0.2002, 0.9208, 0.145], ["O", 0.2364, 0.6955, 0.7308], ["Hf", 0.8424, 0.3106, 0.1903], ["O", 0.7178, 0.2896, 0.0719], ["O", 0.0751, 0.8659, 0.8693], ["O", 0.4023, 0.184, 0.7107], ["O", 0.7173, 0.4988, 0.5023], ["O", 0.4748, 0.3687, 0.0122], ["Hf", 0.5356, 0.3195, 0.311], ["O", 0.8177, 0.969, 0.5383], ["O", 0.7595, 0.4306, 0.8716], ["O", 0.0356, 0.4319, 0.8604], ["O", 0.4745, 0.899, 0.1576], ["Sm", 0.6794, 0.0994, 0.0737], ["O", 0.5385, 0.1707, 0.208], ["Sm", 0.3488, 0.2891, 0.8901], ["O", 0.0003, 0.3002, 0.097], ["Hf", 0.8894, 0.5389, 0.8198], ["O", 0.1881, 0.1227, 0.2547], ["Sm", 0.4924, 0.0352, 0.8227], ["O", 0.3226, 0.4685, 0.7807], ["Sm", 0.7245, 0.5744, 0.306], ["Sm", 0.6771, 0.7981, 0.7874], ["O", 0.1923, 0.7684, 0.3335], ["O", 0.9656, 0.2722, 0.3916], ["O", 0.8511, 0.8703, 0.7734], ["O", 0.5566, 0.9341, 0.655], ["O", 0.6331, 0.7212, 0.1979], ["O", 0.7792, 0.2074, 0.5733], ["O", 0.0814, 0.0842, 0.9777], ["Sm", 0.1681, 0.2916, 0.3571], ["Sm", 0.0133, 0.0535, 0.1635], ["O", 0.748, 0.6271, 0.7097], ["O", 0.0654, 0.6849, 0.1564], ["O", 0.1752, 0.2373, 0.7942], ["Sm", 0.5714, 0.5665, 0.6087], ["O", 0.8999, 0.4282, 0.6428], ["O", 0.3541, 0.363, 0.2731], ["O", 0.9476, 0.6245, 0.9596], ["O", 0.5904, 0.9044, 0.9369], ["Hf", 0.4345, 0.3139, 0.5872], ["Hf", 0.5374, 0.7674, 0.0463], ["Sm", 0.5135, 0.818, 0.332], ["O", 0.5153, 0.2081, 0.4676], ["O", 0.3455, 0.7879, 0.9843], ["Sm", 0.7344, 0.2726, 0.7687], ["O", 0.6423, 0.1455, 0.877], ["O", 0.4871, 0.6936, 0.7556], ["Hf", 0.1924, 0.9543, 0.3806], ["O", 0.7245, 0.3373, 0.3353], ["O", 0.3711, 0.9644, 0.3675], ["O", 0.0324, 0.0268, 0.6905], ["O", 0.9927, 0.9671, 0.3532], ["O", 0.4811, 0.448, 0.4658], ["Sm", 0.3718, 0.0676, 0.1812], ["Sm", 0.9574, 0.0967, 0.5177], ["Sm", 0.1526, 0.4913, 0.6706], ["O", 0.5648, 0.3814, 0.6906], ["O", 0.2591, 0.3591, 0.5372], ["O", 0.876, 0.9444, 0.0346], ["O", 0.2425, 0.5885, 0.0226], ["Hf", 0.3679, 0.4682, 0.114], ["Sm", 0.6471, 0.4777, 0.0248], ["Sm", 0.3751, 0.8161, 0.6298], ["Sm", 0.3226, 0.5533, 0.3994], ["O", 0.9154, 0.5253, 0.4082], ["O", 0.2307, 0.3594, 0.0323], ["O", 0.3711, 0.0977, 0.9776], ["O", 0.698, 0.6936, 0.9654], ["O", 0.1555, 0.1209, 0.4816], ["O", 0.8766, 0.7284, 0.2739], ["O", 0.1541, 0.5861, 0.4978], ["O", 0.316, 0.9539, 0.7648], ["O", 0.4782, 0.5949, 0.9981], ["Sm", 0.2319, 0.9505, 0.9437], ["Hf", 0.8581, 0.6191, 0.5613], ["Hf", 0.8293, 0.8586, 0.397], ["Sm", 0.2193, 0.095, 0.6626], ["O", 0.7259, 0.7218, 0.4693], ["O", 0.562, 0.4719, 0.2144], ["O", 0.9026, 0.1798, 0.8477], ["O", 0.6655, 0.9401, 0.3601], ["O", 0.4457, 0.6946, 0.4871], ["O", 0.1402, 0.4929, 0.2742], ["Hf", 0.3467, 0.6309, 0.8631], ["Hf", 0.8353, 0.3589, 0.4863], ["O", 0.8255, 0.4975, 0.1521], ["Hf", 0.9437, 0.9895, 0.8633], ["O", 0.3706, 0.6399, 0.223], ["Sm", 0.6409, 0.0524, 0.5176], ["Sm", 0.069, 0.5001, 0.0687], ["O", 0.964, 0.7563, 0.4946], ["O", 0.835, 0.1284, 0.1977], ["O", 0.993, 0.6292, 0.6946], ["O", 0.2059, 0.8976, 0.5533]]}, "structure_after_r2scan": {"lattice_angstrom": [[11.148, 0.049, 0.192], [0.049, 11.43, 0.649], [0.192, 0.649, 11.161]], "sites_fractional": [["Hf", 0.0347, 0.6347, 0.3358], ["Hf", 0.2404, 0.7322, 0.1433], ["Hf", 0.0185, 0.2658, 0.919], ["Sm", 0.8764, 0.7624, 0.0484], ["Sm", 0.0566, 0.8098, 0.7194], ["O", 0.2129, 0.9095, 0.1521], ["O", 0.24, 0.7379, 0.7529], ["Hf", 0.8409, 0.3011, 0.2012], ["O", 0.7184, 0.281, 0.0848], ["O", 0.0553, 0.876, 0.9128], ["O", 0.3973, 0.2059, 0.73], ["O", 0.739, 0.4614, 0.5486], ["O", 0.4749, 0.3785, 0.0197], ["Hf", 0.5352, 0.3208, 0.3236], ["O", 0.8048, 0.9294, 0.5362], ["O", 0.7736, 0.4263, 0.8617], ["O", 0.015, 0.4406, 0.8844], ["O", 0.4989, 0.912, 0.1382], ["Sm", 0.6813, 0.087, 0.1011], ["O", 0.5363, 0.1644, 0.2518], ["Sm", 0.349, 0.3032, 0.9052], ["O", 0.0011, 0.2739, 0.1051], ["Hf", 0.8729, 0.5723, 0.8438], ["O", 0.1843, 0.0923, 0.2653], ["Sm", 0.4955, 0.0413, 0.8158], ["O", 0.3086, 0.4937, 0.8075], ["Sm", 0.7246, 0.5631, 0.2968], ["Sm", 0.6894, 0.8166, 0.7317], ["O", 0.1912, 0.7405, 0.332], ["O", 0.9572, 0.2663, 0.3594], ["O", 0.857, 0.8757, 0.8029], ["O", 0.5521, 0.9549, 0.6311], ["O", 0.6442, 0.7154, 0.1667], ["O", 0.7945, 0.1841, 0.5668], ["O", 0.0744, 0.0939, 0.9671], ["Sm", 0.1632, 0.2868, 0.3116], ["Sm", 0.004, 0.0572, 0.1651], ["O", 0.765, 0.638, 0.6862], ["O", 0.0658, 0.689, 0.1487], ["O", 0.16, 0.2765, 0.8035], ["Sm", 0.5784, 0.5824, 0.5987], ["O", 0.9505, 0.3962, 0.6194], ["O", 0.3593, 0.3694, 0.2936], ["O", 0.9865, 0.6498, 0.9404], ["O", 0.6005, 0.8778, 0.9001], ["Hf", 0.4479, 0.3311, 0.597], ["Hf", 0.5339, 0.7735, 0.0352], ["Sm", 0.5223, 0.7956, 0.3243], ["O", 0.521, 0.2189, 0.4909], ["O", 0.3502, 0.7966, 0.9858], ["Sm", 0.7254, 0.2857, 0.7587], ["O", 0.636, 0.1477, 0.8862], ["O", 0.4898, 0.7073, 0.7382], ["Hf", 0.184, 0.9126, 0.3625], ["O", 0.7238, 0.3407, 0.3446], ["O", 0.3656, 0.9292, 0.3752], ["O", 0.0315, 0.0339, 0.7023], ["O", 0.9913, 0.9412, 0.3486], ["O", 0.503, 0.4585, 0.4584], ["Sm", 0.3766, 0.0618, 0.1863], ["Sm", 0.9668, 0.0676, 0.5095], ["Sm", 0.1393, 0.4691, 0.6921], ["O", 0.5463, 0.3997, 0.7139], ["O", 0.2798, 0.3804, 0.5673], ["O", 0.8551, 0.973, 0.0424], ["O", 0.2549, 0.5934, 0.0306], ["Hf", 0.3787, 0.4756, 0.1242], ["Sm", 0.6541, 0.4745, 0.0171], ["Sm", 0.3655, 0.8449, 0.6091], ["Sm", 0.3062, 0.5495, 0.414], ["O", 0.9056, 0.5119, 0.3924], ["O", 0.2415, 0.3618, 0.0809], ["O", 0.3667, 0.1015, 0.9802], ["O", 0.7448, 0.6601, 0.934], ["O", 0.1426, 0.1706, 0.4878], ["O", 0.871, 0.7272, 0.2591], ["O", 0.1154, 0.566, 0.5005], ["O", 0.3072, 0.9806, 0.7475], ["O", 0.4888, 0.6077, 0.9917], ["Sm", 0.2295, 0.9595, 0.9402], ["Hf", 0.8895, 0.5724, 0.5687], ["Hf", 0.8204, 0.8345, 0.3891], ["Sm", 0.2091, 0.1472, 0.6673], ["O", 0.6879, 0.7028, 0.4379], ["O", 0.5631, 0.4685, 0.2075], ["O", 0.89, 0.1881, 0.8451], ["O", 0.6714, 0.9317, 0.3316], ["O", 0.4233, 0.6911, 0.4929], ["O", 0.1419, 0.498, 0.2743], ["Hf", 0.3548, 0.6447, 0.86], ["Hf", 0.853, 0.3406, 0.4832], ["O", 0.8427, 0.4824, 0.1417], ["Hf", 0.9359, 0.0086, 0.8692], ["O", 0.3819, 0.6452, 0.2218], ["Sm", 0.6482, 0.0599, 0.473], ["Sm", 0.0723, 0.5026, 0.0691], ["O", 0.9433, 0.7244, 0.4775], ["O", 0.8261, 0.1203, 0.2333], ["O", 0.9937, 0.6189, 0.7039], ["O", 0.1619, 0.8951, 0.5404]]}, "run_times": ["r²SCAN and HSE06 on the channel's crystal in our DFT code (8 atoms): 8 s on 16 vCPUs (Intel Xeon).", "melt, quench and vibrations of the glass with PET-MAD, 6 runs (100 atoms): 1,851 to 1,987 s each on 4 vCPUs (AMD EPYC).", "r²SCAN relaxation of the glass in our DFT code, 6 runs (100 atoms): 214 to 897 s each on 16 vCPUs (Intel Xeon).", "levels of the glass in our DFT code, once with HSE06 and twice with dielectric-dependent PBE0, 6 runs (100 atoms): 527 to 789 s each on 16 vCPUs (Intel Xeon).", "melt and quench of the insulator on the channel with PET-MAD, 10 runs (269 atoms): 707 to 1,552 s each on 16 vCPUs (AMD EPYC, Intel Xeon).", "r²SCAN relaxation of the stack in our DFT code, 10 runs (365 atoms): 234 to 683 s each on 16 vCPUs (AMD EPYC, Intel Xeon)."]}